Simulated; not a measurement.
{"formula": "Zr3Ni", "space_group": "Cmcm", "property": "plasma frequency and Fermi velocity", "method": {"name": "r²SCAN", "program": "The DFT code and BoltzTraP2 26.3.1", "known_error": "In our tests on 28 metals, its plasma frequencies missed the measured ones by 13% in the median and were mostly too high, most of all in the magnets Fe and FeSn, at 1.7 and 2.6 times the measured."}, "notes": ["BoltzTraP2 interpolated the bands from 599 irreducible k-points. The sums over the Fermi surface are at 300 K, without spin–orbit coupling. The plasma frequency is Drude's, unscreened. All electrons are taken to have one mean free path λ, which isn't calculated. Correlations that make electrons heavier are left out."], "values": {"plasma_frequency_eV": 2.65, "rms_fermi_velocity_1e5_m_per_s": 2.18, "resistivity_times_mean_free_path_1e-16_ohm_m2": 16.8, "lowest_plasma_frequency_eV": 2.2, "highest_plasma_frequency_eV": 3.04, "resistivity_times_mean_free_path_along_best_axis_1e-16_ohm_m2": 13.4, "resistivity_times_mean_free_path_along_worst_axis_1e-16_ohm_m2": 22.4}, "structure": {"cell": {"a": 3.238, "b": 10.725, "c": 9.172}, "sites": [["Zr", "4c", 0, 0.0816, 0.25], ["Zr", "8f", 0, 0.3666, 0.0522], ["Ni", "4c", 0, 0.7762, 0.25]], "relaxed_in": "r²SCAN", "starting_structure": "a calculated one from the Alexandria database"}, "ground_state": {"method": "r²SCAN", "program": "dft", "energy_above_hull_meV_per_atom": 5, "magnetic_order": "none"}, "notes_on_the_results": {"notes": ["The plasma frequency is 3.04 eV along a, 2.63 along c and 2.20 along b, with a root mean square of 2.65. On their own k-mesh, these sums have 1.12 states per eV and atom at the Fermi level.", "The resistivity times λ is 13.4 × 10⁻¹⁶ Ω m² along a, 16.9 along c and 22.4 along b, with a harmonic mean of 16.8."]}, "run_times": {"this_property": ["r²SCAN single point with band energies (8 atoms, 288 k-points, bands at 96 k-points): 22 s on 4 vCPUs (AMD EPYC).", "r²SCAN single point with band energies, 4 runs (8 atoms, 288 k-points): from 11 s (bands at 238 k-points) to 17 s (bands at 599 k-points) on 16 vCPUs (AMD EPYC), summing to 51 s.", "BoltzTraP2, band interpolation and Boltzmann transport, 3 runs (8 atoms, 8 bands): from 3 s (96 irreducible k-points) to 4 s (599 irreducible k-points) on 4 vCPUs (AMD EPYC), summing to 11 s.", "Together these used 16 vCPU-minutes."]}}